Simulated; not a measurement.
{"formula": "LiLa4CoO8", "space_group": "Cmmm", "property": "magnetocrystalline anisotropy and orbital moments", "method": {"name": "r²SCAN with spin–orbit coupling, in the projected form, by second variation", "program": "dft", "known_error": "Our tests hardly cover such a crystal, and so don't give its error. r²SCAN has no unique form for spins that can tilt. On 60 random magnets with small cells, in the DFT code but with older PAW data and coarser k-meshes, the spin–orbit part in its multicollinear form, which we trust less, differed from the projected form's by a median of 21%, and had the other sign for 6. In the projected form, second variation came within 10% of self-consistent runs for 56 of the 58 of those that had both."}, "notes": ["These values belong to the calculated collinear order, which may well not be the real one, and another order would have others.", "The anisotropy is for 0 K, and includes the dipolar energy. We haven't tested the orbital moments against measurements.", "An element's sites are numbered as they come in the structure.", "The remaining notes are on the crystal's structure and ground state.", "In our tests on oxides, the gap in r²SCAN with a U missed measured ones by 0.5 eV on average, and was about as often too wide as too narrow.", "r²SCAN+U can choose the wrong magnetic order, or give one to a crystal that really has none."], "caution": "Some of these results are doubtful; see the notes after them.", "values": {"anisotropy_constant_MJ_per_m3": 0.0008, "anisotropy_energy_meV_per_magnetic_atom": 0.0009, "hard_axis": "b", "direction_is_clear_of_the_known_error": false, "orbital_moments_μB": {"spins along c": {"Co": 0.081}, "spins along a": {"Co": 0.081}}}, "structure": {"cell": {"a": 5.301, "b": 12.978, "c": 5.304}, "sites": [["Li", "2a", 0, 0, 0], ["La", "4i", 0, 0.3619, 0], ["La", "4j", 0, 0.1373, 0.5], ["Co", "2c", 0.5, 0, 0.5], ["O", "4i", 0, 0.1804, 0], ["O", "4j", 0, 0.3212, 0.5], ["O", "8o", 0.2546, 0, 0.2556]], "relaxed_in": "r²SCAN+U (U = 2.3 eV on Co)", "starting_structure": "a calculated one from the Materials Project"}, "ground_state": {"method": "r²SCAN+U", "program": "dft", "energy_above_hull_meV_per_atom": 0, "magnetic_order": "antiferromagnetic"}, "notes_on_the_results": {"notes": ["In the calculated order, spins are opposed in all of the Co–Co pairs at 5.30 Å and in half at 7.01 Å. The real crystal's pattern can be another.", "These values may be far off, even in sign, since it is an insulator whose Co has 4 of one spin's d orbitals, and 2 of the other's, over 80% full.", "Spin–orbit coupling is added to the collinear state by second variation. In r²SCAN the spin moments within atomic spheres are Co ±1.60, O2 ±0.07 μB. This calculation leaves out the U, so its moments and gap differ from the ground state's. Without spin–orbit coupling, and on a rough k-mesh, the gap is about 1.5 eV.", "The easiest direction comes out as c. Spins along a cost 0.0009 meV per magnetic atom more, and along b, the hardest, 0.3789. The barrier between the first two is K = 0.0008 MJ/m³. K is less than semilocal functionals usually miss by in an insulator, so which direction is easier isn't settled. The order has less symmetry than the crystal, and this is for the domain whose spins are reversed by the shortest step along [1 −1 0] and kept by that along [110].", "In meV per magnetic atom, the energy along a less that along c is made of +0.0009 from spin–orbit coupling in second variation and +0.0000 from the dipolar fields between the atoms (without a sample's shape). Half the change in each element's spin–orbit energy is Li +0.0000, La +0.0008, Co +0.0002, O +0.0000. That splits what two elements cause together equally between them, and would add up to the first part if second order were exact.", "Orbital moments are means over a site's atoms, projected on orthogonalised (Löwdin) atomic orbitals, in second variation, and positive where parallel to the atom's spin.", "The dipolar part is summed over the spin density of the run without spin–orbit coupling. It leaves out each atom's field on itself, taking an atom to be all the points that lie nearest to it.", "In its projected form, r²SCAN sees the spin density only along the direction that is being tested, so a tilt of the spins away from that direction has no exchange field.", "The finest k-mesh has 288 points, with a smearing of 0.05 eV. The directions are compared by their free energies at that smearing. The PAW data and the cutoff, of 594 eV, are the defaults of the DFT code."]}, "run_times": {"this_property": ["r²SCAN single point (28 atoms, 36 k-points, spin-polarised): 27 s on 4 vCPUs (Intel Xeon).", "NumPy and SciPy, dipolar sum over the spin density: 18 s on 4 vCPUs (Intel Xeon).", "r²SCAN single point with force-theorem magnetic anisotropy, continued from the converged state (28 atoms, 36 k-points, 288-point k-mesh for the non-self-consistent bands, spin-polarised): 7.4 min on 4 vCPUs (Intel Xeon).", "Together these used 32 vCPU-minutes."]}}